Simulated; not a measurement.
{"formula": "Rb2TeI2Br4", "space_group": "I4/mmm", "property": "effective masses", "method": {"name": "r²SCAN+rVV10 without spin–orbit coupling or phonons, as the bare bands' conductivity masses, averaged over each edge's carriers at 300 K", "program": "The DFT code and BoltzTraP2 26.3.1", "known_error": "In our tests against HSE06 with spin–orbit coupling, r²SCAN's mean masses were 8% off for the electrons of 12 semiconductors and 13% off for the holes of nine, which were mostly too light."}, "notes": ["A carrier's mass is the harmonic mean over directions.", "The distance to the next band is the least at one k-point, among the states within 0.1 eV of the edge.", "Spin–orbit coupling on its heavy atoms can change the masses markedly.", "Coordinates of k are in the reciprocal axes of the conventional cell.", "The remaining notes are on the crystal's structure and ground state.", "The gap of a halide in r²SCAN+rVV10 is typically 25 to 35% too narrow, by our tests."], "structure": {"cell": {"a": 7.723, "c": 11.23}, "sites": [["Rb", "4d", 0, 0.5, 0.25], ["Te", "2a", 0, 0, 0], ["I", "4e", 0, 0, 0.2608], ["Br", "8h", 0.2481, 0.2481, 0]], "relaxed_in": "r²SCAN+rVV10", "starting_structure": "a calculated one from the Alexandria database"}, "values": {"electron_mass_mₑ": 0.35, "electron_masses_by_direction_mₑ": {"in the ab plane": 0.42, "along c": 0.26}, "electron_density_of_states_mass_mₑ": 0.9, "effective_density_of_conduction_states_at_300_K_per_cm3": 2.1e+19, "conduction_bottom_at": "zone-boundary point k = (0.5, 0, 0.5)", "distance_to_the_next_conduction_band_eV": 1.26, "hole_mass_mₑ": 1.0, "hole_masses_by_direction_mₑ": {"in the ab plane": 1.8, "along c": 0.53}, "hole_density_of_states_mass_mₑ": 1.2, "effective_density_of_valence_states_at_300_K_per_cm3": 3.2e+19, "valence_top_at": "zone-boundary point k = (0, 0, 1)", "distance_to_the_next_valence_band_eV": 0.77}, "ground_state": {"method": "r²SCAN+rVV10", "program": "dft", "energy_above_hull_meV_per_atom": 11, "magnetic_order": "none"}, "run_times": {"this_property": ["r²SCAN+rVV10 single point with band energies (9 atoms, 3×3×3 k-mesh, bands at 27 k-points): 14 s on 4 vCPUs (Intel Xeon).", "r²SCAN+rVV10 single point with band energies, 5 runs (9 atoms, 3×3×3 k-mesh): from 9 s (bands at 240 k-points) to 30 s (bands at 320 k-points) on 16 vCPUs, summing to 85 s.", "BoltzTraP2, band interpolation and Boltzmann transport (9 atoms, 3 bands, 478 irreducible k-points): 10 s on 4 vCPUs (AMD EPYC).", "Together these used 24 vCPU-minutes."]}}